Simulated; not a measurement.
{"fragment": "Al(CH3CH(CH2)CH3)(N(CH3)2)", "formula": "AlC6H15N", "abbreviations": {"CH3CH(CH2)CH3": "isobutyl, C4H9"}, "face": "D0₂₃-ZrAl₃(110)", "about": "Part of a network of reactions for the thermal atomic layer deposition of ZrAl3 on itself. The slab was cut from the crystal at rev-vdW-DF2's lattice (a = 4.007, c = 17.296 Å), and is 8.6 Å thick, with its lowest 57% of atoms held and Al outermost. In rev-vdW-DF2 it had the lowest surface energy of 26 endings of 5 low-index faces that aren't polar, each in its smallest cell, at chemical potentials midway between those of the film's equilibria with its two neighbouring solids. In rev-vdW-DF2's tests of this slab with Cl, CO and an adatom, a finer k-mesh than the energies' moved an energy of adsorption by up to 0.03 eV (1.9%), a wider cell (where the site was the same) by 0.01 eV (0.7%), and more held layers by 0.05 eV (3.6%), where the percentages are of those energies' mean size. The film is taken to be this form of the crystal, though it may grow in another, or be amorphous.", "method": "Plane-wave PAW DFT. rev-vdW-DF2 made the structures and vibrations, from starts that learned potentials proposed, and r²SCAN+rVV10, optB88-vdW and RPBE are single points on those structures. optB88-vdW is close kin to rev-vdW-DF2, so their agreement shows little, and RPBE has no dispersion, so it binds large fragments too weakly. A star marks what is adsorbed. Each fragment is alone in its cell on a clean face, where a film that grows is crowded and rough. Energies are electronic, with no zero-point energy unless they say so. The slab is Al66Zr18, with its lowest 48 atoms held, in a cell of 1.47 nm² by 27.5 Å, with a dipole correction. Its k-mesh is 2×2 shifted for structures and 3×3 shifted for energies, which are extrapolated from a Gaussian smearing of 0.2 eV. Each energy had a search for lower electronic states. rev-vdW-DF2's also tested for a magnet, and the other methods have spin only where it found one. Free molecules and solids were relaxed in rev-vdW-DF2 too, in cells and meshes of their own, and each method has one cutoff for them and the slab. Atoms count as bonded within 1.22 times the sum of their covalent radii plus 0.1 Å, and hollows of different stacking aren't told apart. Wavenumbers are with the slab held still, so by the reduced mass the stretch of a bond to one of its atoms is too low, by up to about half where that atom is much the lighter.", "search": "The learned potential PET-MAD relaxed 112 starts, which were made by docking it at random sites. It then tried 96 changes to the lowest. Another learned potential relaxed 144 more starts. DFT relaxed 5 of the proposed structures.", "known_errors": ["Against 9 binding energies of H, O and small molecules on Ru, Rh and Ir, derived from measurements, the mean absolute error was 0.33 eV (29% of the mean size) in rev-vdW-DF2, 0.49 (43%) in r²SCAN+rVV10, 0.33 (29%) in optB88-vdW and 0.29 (25%) in RPBE. In rev-vdW-DF2, all of them were too strong. RPBE's error is mostly that of NH₃ and two alkanes, which it binds too weakly or not at all. In rev-vdW-DF2, 7 differences between them of over 0.2 eV (0.61 on average) were 25% off, and 100% had the right sign. So rev-vdW-DF2 missed our pass mark (0.2 eV and 25%, with differences under 50% off and 85% right in sign). Trends between faces are barely tested. No measured case had a halogen, a precursor or a large ligand, or was on Mo or a compound.", "In all 26 whole reactions that were checked against tabulated enthalpies (of metal halides, carbonyls and RuO₄), all four methods put the way from the gaseous precursor to the film too far uphill, by a mean 1.6 to 1.9 eV a molecule (47% to 57% of the mean size). Their spread doesn't show this error, and how it's shared among the steps is unknown.", "A random 75 early fragments were searched again, about three times as hard and from another seed. In rev-vdW-DF2 that found a state over 0.1 eV lower (3% of a mean formation energy) in 6 of them, by at most 0.8 eV. The larger ones among them had had about 50 to 65 starts on PET-MAD, where later ones have 112."], "formation_energy_eV": {"reaction": "Al(solid) + 6 CH4(g) + NH3(g) → Al(CH3CH(CH2)CH3)(N(CH3)2)* + 6 H2(g)", "rev-vdW-DF2": 2.25, "r²SCAN+rVV10": 2.76, "optB88-vdW": 2.04, "RPBE": 4.46, "range": "2.42 eV, 84% of their mean size (0.72 eV without RPBE)", "signs": "agree"}, "in_rev-vdW-DF2": {"bonded": "Al to 4 Al and 1 Zr; N to 1 Al", "bonds_to_the_slab_Å": {"Al1–Zr(s)": [2.84], "Al1–Al(s)": [2.85, 2.88, 3.13, 3.16], "N19–Al(s)": [2.0]}, "own_bonds_Å": {"Al1–C2": 2.0, "C2–C5": 1.54, "C5–C7": 1.53, "C5–C11": 1.53, "Al1–N19": 1.99, "C15–N19": 1.48, "N19–C20": 1.48}, "bader_charge_e": -0.49, "bader_charges_e": {"Al1": 1.21, "C2": -0.67, "C5": 0.08, "C7": 0.02, "C11": 0.02, "C15": 0.29, "N19": -1.51, "C20": 0.28}, "work_function_eV": {"clean": 4.21, "with_it": 3.91}, "d_band_centre_of_the_bonded_atoms_when_clean_eV": 1.24, "largest_move_of_a_slab_atom_Å": 0.22, "poses_and_their_eV_above_it_on_the_structures_mesh": [["Al to 4 Al and 1 Zr; N to 1 Al", 0.0], ["Al to 2 Al and 1 Zr; N to 1 Al", 0.05], ["Al to 2 Al and 1 Zr; N to 1 Al", 0.09]], "structure_Å": "Al1 0.00 0.00 1.33; C2 0.25 1.12 2.96; H3 -0.63 1.80 3.00; H4 0.17 0.50 3.88; C5 1.54 1.96 3.02; H6 1.73 2.38 2.01; C7 1.40 3.15 3.98; H8 2.32 3.76 4.00; H9 1.20 2.79 5.01; H10 0.57 3.80 3.68; C11 2.75 1.10 3.40; H12 2.89 0.27 2.70; H13 3.68 1.70 3.39; H14 2.62 0.68 4.41; C15 1.21 -2.34 2.61; H16 1.24 -3.43 2.72; H17 2.15 -2.02 2.12; H18 1.17 -1.88 3.62; N19 0.04 -1.93 1.80; C20 -1.19 -2.39 2.48; H21 -1.21 -3.49 2.58; H22 -2.08 -2.08 1.91; H23 -1.26 -1.95 3.50; Zr(s) -0.31 0.24 -1.48; Al(s) -0.83 2.73 -0.02; Al(s) -2.78 0.66 0.05; Al(s) 2.33 -0.28 -0.34; Al(s) 0.21 -2.45 -0.12"}, "run_times": ["a search for a fragment's poses with the learned potential PET-MAD (107 atoms): 1,036 s on 16 vCPUs (Intel Xeon).", "relaxations with a learned potential, and not DFT (107 atoms): 25 s on one shared H100.", "rev-vdW-DF2 relaxation of a slab, 6 runs (84 to 107 atoms): 34 to 320 s each on 16 vCPUs (AMD EPYC, Intel Xeon).", "rev-vdW-DF2 single point on a slab, with a search for lower electronic states, 4 runs (84 to 107 atoms): 20 to 569 s each on 16 vCPUs (AMD EPYC, Intel Xeon).", "r²SCAN+rVV10 single point on a slab, with a search for lower electronic states, 2 runs (84 to 107 atoms): 112 to 223 s each on 16 vCPUs (AMD EPYC, Intel Xeon).", "optB88-vdW single point on a slab, with a search for lower electronic states, 2 runs (84 to 107 atoms): 43 to 71 s each on 16 vCPUs (AMD EPYC).", "RPBE single point on a slab, with a search for lower electronic states, 2 runs (84 to 107 atoms): 30 to 62 s each on 16 vCPUs (AMD EPYC).", "rev-vdW-DF2 force constants of an adsorbate by finite differences in the DFT code, 4 runs (107 atoms): 526 to 1,016 s each on 16 vCPUs (AMD EPYC, Intel Xeon)."]}